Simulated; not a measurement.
{"series": "Ions by the loss of H from SiHI2X, in the gas", "what_changes": "the ligand X", "about": "These values are gathered from the members' own records, and the series may have further members that aren't given here. A pair of members is compared in the methods that have both. The methods disagree on it if two put it in opposite orders, each by more than any stated margin, and it's otherwise too close to tell if one is within that margin. Signs are counted likewise. A percentage is null where the mean size is within the margin. Agreement between methods doesn't show that they're right.", "quantities": [{"quantity": "the threshold at 0 K of dissociative attachment, with the electron on what is lost, in eV", "methods_and_checks": ["A threshold is the least energy that an electron has to bring for the parts at rest, with no barrier or resonance calculated, and a negative one means that the step gives out energy. Single points in PySCF, in a triple-zeta basis with diffuse functions (quadruple zeta for CCSD(T)), on ωB97X-D3(BJ) structures, with a shared spin–orbit shift and, unless the value is vertical, zero-point energy. A member may never have been made. Each ion has the lowest form that any start reached. Other isomers weren't searched for, and may lie lower. Thresholds of attachment aren't checked against measurements."], "members": [{"member": "e⁻ + SiHFI2 → SiFI2 + H⁻ (X = F)", "ωB97M-V": 2.98, "PBE0-D3(BJ)": 2.93, "r²SCAN-D4": 2.83, "B2GP-PLYP-D3(BJ)": 3.11, "CCSD(T)": 3.03}, {"member": "e⁻ + SiHClI2 → SiClI2 + H⁻ (X = Cl)", "ωB97M-V": 2.9, "PBE0-D3(BJ)": 2.84, "r²SCAN-D4": 2.74, "B2GP-PLYP-D3(BJ)": 3.01, "CCSD(T)": 2.94}, {"member": "e⁻ + SiHBrI2 → SiBrI2 + H⁻ (X = Br)", "ωB97M-V": 2.85, "PBE0-D3(BJ)": 2.8, "r²SCAN-D4": 2.69, "B2GP-PLYP-D3(BJ)": 2.96, "CCSD(T)": 2.89}], "agreement": {"margin": 0.05, "all methods": {"on_each_member's_sign": {"agree": 3, "disagree": 0}, "on_each_pair's_order": {"agree": 2, "disagree": 0, "too_close_to_tell": 1}}, "PBE0-D3(BJ) against ωB97M-V": {"on_each_member's_sign": {"agree": 3, "disagree": 0}, "on_each_pair's_order": {"agree": 2, "disagree": 0, "too_close_to_tell": 1}, "mean_difference": -0.0533, "mean_absolute_difference_as_percent_of_the_mean_size": 1.8, "mean_absolute_difference_in_changes_between_members_as_percent_of_their_mean_size": 7.7}, "r²SCAN-D4 against ωB97M-V": {"on_each_member's_sign": {"agree": 3, "disagree": 0}, "on_each_pair's_order": {"agree": 2, "disagree": 0, "too_close_to_tell": 1}, "mean_difference": -0.157, "mean_absolute_difference_as_percent_of_the_mean_size": 5.4, "mean_absolute_difference_in_changes_between_members_as_percent_of_their_mean_size": 7.7}, "B2GP-PLYP-D3(BJ) against ωB97M-V": {"on_each_member's_sign": {"agree": 3, "disagree": 0}, "on_each_pair's_order": {"agree": 2, "disagree": 0, "too_close_to_tell": 1}, "mean_difference": 0.117, "mean_absolute_difference_as_percent_of_the_mean_size": 4.0, "mean_absolute_difference_in_changes_between_members_as_percent_of_their_mean_size": 15.4}, "CCSD(T) against ωB97M-V": {"on_each_member's_sign": {"agree": 3, "disagree": 0}, "on_each_pair's_order": {"agree": 2, "disagree": 0, "too_close_to_tell": 1}, "mean_difference": 0.0433, "mean_absolute_difference_as_percent_of_the_mean_size": 1.5, "mean_absolute_difference_in_changes_between_members_as_percent_of_their_mean_size": 7.7}}}, {"quantity": "the threshold at 0 K of dissociative ionisation, in eV", "methods_and_checks": ["A threshold is the least energy that an electron has to bring for the parts at rest, with no barrier or resonance calculated, and a negative one means that the step gives out energy. Single points in PySCF, in a triple-zeta basis with diffuse functions (quadruple zeta for CCSD(T)), on ωB97X-D3(BJ) structures, with a shared spin–orbit shift and, unless the value is vertical, zero-point energy. A member may never have been made. Each ion has the lowest form that any start reached. Other isomers weren't searched for, and may lie lower. The check that follows covers only the members that are marked as within it. On 16 measured thresholds of dissociative ionisation (of halomethanes, three hydrides and three carbonyls), ωB97M-V is off by a mean of 0.25 eV (2.1%), which passes the limit of 3% that was set beforehand, as do its trends."], "members": [{"member": "e⁻ + SiHFI2 → SiFI2⁺ + H + 2 e⁻ (X = F)", "ωB97M-V": 11.26, "PBE0-D3(BJ)": 11.16, "r²SCAN-D4": 11.18, "B2GP-PLYP-D3(BJ)": 11.13, "CCSD(T)": 11.26}, {"member": "e⁻ + SiHClI2 → SiClI2⁺ + H + 2 e⁻ (X = Cl)", "ωB97M-V": 11.02, "PBE0-D3(BJ)": 10.9, "r²SCAN-D4": 10.91, "B2GP-PLYP-D3(BJ)": 10.87, "CCSD(T)": 11.02}, {"member": "e⁻ + SiHBrI2 → SiBrI2⁺ + H + 2 e⁻ (X = Br)", "ωB97M-V": 10.93, "PBE0-D3(BJ)": 10.79, "r²SCAN-D4": 10.8, "B2GP-PLYP-D3(BJ)": 10.76, "CCSD(T)": 10.92}], "agreement": {"margin": 0.05, "all methods": {"on_each_member's_sign": {"agree": 3, "disagree": 0}, "on_each_pair's_order": {"agree": 3, "disagree": 0}}, "PBE0-D3(BJ) against ωB97M-V": {"on_each_member's_sign": {"agree": 3, "disagree": 0}, "on_each_pair's_order": {"agree": 3, "disagree": 0}, "mean_difference": -0.12, "mean_absolute_difference_as_percent_of_the_mean_size": 1.1, "mean_absolute_difference_in_changes_between_members_as_percent_of_their_mean_size": 12.1}, "r²SCAN-D4 against ωB97M-V": {"on_each_member's_sign": {"agree": 3, "disagree": 0}, "on_each_pair's_order": {"agree": 3, "disagree": 0}, "mean_difference": -0.107, "mean_absolute_difference_as_percent_of_the_mean_size": 1.0, "mean_absolute_difference_in_changes_between_members_as_percent_of_their_mean_size": 15.2}, "B2GP-PLYP-D3(BJ) against ωB97M-V": {"on_each_member's_sign": {"agree": 3, "disagree": 0}, "on_each_pair's_order": {"agree": 3, "disagree": 0}, "mean_difference": -0.15, "mean_absolute_difference_as_percent_of_the_mean_size": 1.4, "mean_absolute_difference_in_changes_between_members_as_percent_of_their_mean_size": 12.1}, "CCSD(T) against ωB97M-V": {"on_each_member's_sign": {"agree": 3, "disagree": 0}, "on_each_pair's_order": {"agree": 3, "disagree": 0}, "mean_difference": -0.00333, "mean_absolute_difference_as_percent_of_the_mean_size": 0.0, "mean_absolute_difference_in_changes_between_members_as_percent_of_their_mean_size": 3.0}}}, {"quantity": "the threshold at 0 K of dissociative attachment, with the electron on what remains, in eV", "methods_and_checks": ["A threshold is the least energy that an electron has to bring for the parts at rest, with no barrier or resonance calculated, and a negative one means that the step gives out energy. Single points in PySCF, in a triple-zeta basis with diffuse functions (quadruple zeta for CCSD(T)), on ωB97X-D3(BJ) structures, with a shared spin–orbit shift and, unless the value is vertical, zero-point energy. A member may never have been made. Each ion has the lowest form that any start reached. Other isomers weren't searched for, and may lie lower. Thresholds of attachment aren't checked against measurements."], "members": [{"member": "e⁻ + SiHFI2 → SiFI2⁻ + H (X = F)", "ωB97M-V": 0.51, "PBE0-D3(BJ)": 0.52, "r²SCAN-D4": 0.6, "B2GP-PLYP-D3(BJ)": 0.59, "CCSD(T)": 0.64}, {"member": "e⁻ + SiHClI2 → SiClI2⁻ + H (X = Cl)", "ωB97M-V": 0.39, "PBE0-D3(BJ)": 0.38, "r²SCAN-D4": 0.46, "B2GP-PLYP-D3(BJ)": 0.44, "CCSD(T)": 0.49}, {"member": "e⁻ + SiHBrI2 → SiBrI2⁻ + H (X = Br)", "ωB97M-V": 0.31, "PBE0-D3(BJ)": 0.3, "r²SCAN-D4": 0.37, "B2GP-PLYP-D3(BJ)": 0.34, "CCSD(T)": 0.39}], "agreement": {"margin": 0.05, "all methods": {"on_each_member's_sign": {"agree": 3, "disagree": 0}, "on_each_pair's_order": {"agree": 3, "disagree": 0}}, "PBE0-D3(BJ) against ωB97M-V": {"on_each_member's_sign": {"agree": 3, "disagree": 0}, "on_each_pair's_order": {"agree": 3, "disagree": 0}, "mean_difference": -0.00333, "mean_absolute_difference_as_percent_of_the_mean_size": 2.5, "mean_absolute_difference_in_changes_between_members_as_percent_of_their_mean_size": 10.0}, "r²SCAN-D4 against ωB97M-V": {"on_each_member's_sign": {"agree": 3, "disagree": 0}, "on_each_pair's_order": {"agree": 3, "disagree": 0}, "mean_difference": 0.0733, "mean_absolute_difference_as_percent_of_the_mean_size": 18.2, "mean_absolute_difference_in_changes_between_members_as_percent_of_their_mean_size": 15.0}, "B2GP-PLYP-D3(BJ) against ωB97M-V": {"on_each_member's_sign": {"agree": 3, "disagree": 0}, "on_each_pair's_order": {"agree": 3, "disagree": 0}, "mean_difference": 0.0533, "mean_absolute_difference_as_percent_of_the_mean_size": 13.2, "mean_absolute_difference_in_changes_between_members_as_percent_of_their_mean_size": 25.0}, "CCSD(T) against ωB97M-V": {"on_each_member's_sign": {"agree": 3, "disagree": 0}, "on_each_pair's_order": {"agree": 3, "disagree": 0}, "mean_difference": 0.103, "mean_absolute_difference_as_percent_of_the_mean_size": 25.6, "mean_absolute_difference_in_changes_between_members_as_percent_of_their_mean_size": 25.0}}}]}